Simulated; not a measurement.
{"formula": "TiTa14W", "space_group": "Cmmm", "property": "plasma frequency and Fermi velocity", "method": {"name": "r²SCAN", "program": "The DFT code and BoltzTraP2 26.3.1", "known_error": "In our tests on 28 metals, its plasma frequencies missed the measured ones by 13% in the median and were mostly too high, most of all in the magnets Fe and FeSn, at 1.7 and 2.6 times the measured."}, "notes": ["BoltzTraP2 interpolated the bands from 6636 irreducible k-points. The sums over the Fermi surface are at 300 K, without spin–orbit coupling. The plasma frequency is Drude's, unscreened. All electrons are taken to have one mean free path λ, which isn't calculated. Correlations that make electrons heavier are left out.", "These are the figures of the magnetic order that is given, and can change much with that order."], "caution": "The crystal's structure or ground state is in some doubt; see the notes after the results.", "values": {"plasma_frequency_eV": 6.13, "rms_fermi_velocity_1e5_m_per_s": 4.63, "resistivity_times_mean_free_path_1e-16_ohm_m2": 6.59, "lowest_plasma_frequency_eV": 5.52, "highest_plasma_frequency_eV": 7.18, "resistivity_times_mean_free_path_along_best_axis_1e-16_ohm_m2": 4.87, "resistivity_times_mean_free_path_along_worst_axis_1e-16_ohm_m2": 8.09, "spin_polarisation_of_current_percent": 6}, "structure": {"cell": {"a": 6.597, "b": 9.304, "c": 9.292}, "sites": [["Ti", "2a", 0, 0, 0], ["Ta", "2c", 0.5, 0, 0.5], ["Ta", "2d", 0, 0, 0.5], ["Ta", "4e", 0.25, 0.25, 0], ["Ta", "4f", 0.25, 0.25, 0.5], ["Ta", "8n", 0, 0.2456, 0.2494], ["Ta", "8o", 0.2559, 0, 0.2445], ["W", "2b", 0.5, 0, 0]], "relaxed_in": "r²SCAN", "starting_structure": "a calculated one from the Alexandria database"}, "ground_state": {"method": "r²SCAN", "program": "dft", "energy_above_hull_meV_per_atom": 21, "magnetic_order": "ferromagnetic", "kind_of_order_is_decided_in_this_method": false}, "notes_on_the_results": {"notes": ["The plasma frequency is 7.18 eV along a, 5.55 along b and 5.52 along c, with a root mean square of 6.13.", "The resistivity times λ is 4.87 × 10⁻¹⁶ Ω m² along a, 7.89 along b and 8.09 along c, with a harmonic mean of 6.59.", "The mean plasma frequency is 4.46 eV for the majority spin and 4.21 eV for the minority spin, which add in squares. In these sums the two spins have 0.62 and 0.58 states per eV and atom, with root-mean-square velocities of 4.67 and 4.58 × 10⁵ m/s. With one relaxation time, the current's spin polarisation is 6%, in favour of the majority spin.", "The remaining notes are on the crystal's structure and ground state.", "The magnetic order is undecided, since the lowest states are too close to rank with confidence. DFT often gives a metal weak moments that the real one lacks, so this one's may not be real."]}, "run_times": {"this_property": ["r²SCAN single point with band energies, 30 runs (16 atoms, 800 k-points, spin-polarised): from 88 s to 3.0 min (both of those: bands at 320 k-points) on 16 vCPUs (AMD EPYC), summing to 62 min.", "BoltzTraP2, band interpolation and Boltzmann transport, 5 runs (16 atoms, 34 bands): from 9 s (55 irreducible k-points) to 51 s (2,316 irreducible k-points) on 4 vCPUs (AMD EPYC), summing to 1.8 min.", "BoltzTraP2, band interpolation and Boltzmann transport (16 atoms, 34 bands, 6,636 irreducible k-points): 4.2 min on 32 vCPUs (AMD EPYC).", "Together these used 19 vCPU-hours."]}}